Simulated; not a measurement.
{"material": "amorphous SiO₂/largely crystalline HfO₂ with an oxide layer of Gd, at 3.6×10¹⁴ cations/cm²", "family": "thinner and thicker dipole layers between amorphous silica and largely crystalline hafnia", "design": {"dopant": "Gd", "codopant": null, "share": 50, "cations": 4}, "added_cations_1e14_per_cm2": {"Gd": 3.63}, "method": "Learned potentials made this structure. NEP89 quenched the two films, and PET-MAD relaxed them, and then, with every mass set to 25 u, melted the middle of the stack at 5000 K, held it at 3200 K for 4.5 ps, cooled it to 1400 K in 9 ps and then to 100 K, and relaxed it. r²SCAN in VASP at 420 eV (PAW, Γ point, dipole correction) then relaxed it for up to 12 steps, towards 0.12 eV/Å. Atoms tagged 0 stayed where the potentials put them, and those tagged 2 moved as one body. A threshold shift is the vacuum step of a blank, which is the same stack with a layer of HfO₂, less this stack's. The learned potential is poor for open 4f shells, so it melted Y in place of Gd, and only the DFT relaxation tells the two apart. There Gd is trivalent, with its 4f electrons held in the core, so their levels are left out of the gap. Our DFT code has no PAW file of Eu, Gd or Yb with 4f in the core, so VASP calculated these cells. The undoped ones are our DFT code's. The blank's layer has as many cations as this one. What HSE06 adds to the blank is taken from a blank with eight. No cell was tested for whether bonds still join the silica to the hafnia.", "check_against_measurements": "At this dose the method failed its check. With La, Al and Y, mean shifts from the blank were 0.165 V off, where predicting no shift gives 0.166, though the three came out in the measured order. From the stack with no layer, which wasn't the check's zero, they were 0.05 V off. The measured values were interpolated or scaled from other doses, and the other elements and quantities are unchecked at this one. Measured with Gd alone, in other stacks: about −0.35 V from a cap of unknown dose, though +0.11 V without the gate's silicon overlayer (Caraveo-Frescas et al., Applied Physics Letters, 2012).", "limits": "There is no silicon channel, gate metal or fixed charge, and the layer was put at the interface by hand. The potentials have no explicit long-range electrostatics. PET-MAD's energies favour large dipoles more than r²SCAN's do, so it probably exaggerates differences between layers. The slab's free faces can set its gap. The melt's height is fixed by an assumed volume for each oxide, which the added thickness mostly repeats.", "note": "This is one small glass. Its step scatters from glass to glass by 0.6 to 1.2 V, depending on the layer, so only the mean of many is a prediction. A state's shares are of its weight inside VASP's PAW spheres, and another division would give other shares.", "zero_of_the_shifts": "The blank only adds HfO₂ to HfO₂, which should shift nothing, yet its vacuum step lies 0.21 ± 0.05 V from that of the stack with no layer, for an unknown cause. So the zero of these shifts is unsure by about that much, and those from the blank were mostly more negative than the measured ones.", "threshold_shift_of_all_cells_V": {"mean": -0.266, "standard_error": 0.08, "cells": 127, "mean_from_the_stack_with_no_layer": -0.051}, "r2SCAN": {"vacuum_step_hafnia_less_silica_eV": -0.477, "slab_gap_eV": 4.114, "highest_filled_state_shares": {"O": 0.94, "Si": 0.0, "Hf": 0.06, "Gd": 0.0}, "lowest_empty_state_shares": {"O": 0.13, "Si": 0.0, "Hf": 0.87, "Gd": 0.0}, "threshold_shift_V": -1.183, "largest_force_left_eV_per_angstrom": 0.195, "dopants": {"Gd": {"effective_coordination_number": 6.06, "oxygen_bond_angstrom": 2.334, "share_of_its_oxygens_on_Si": 0.39, "share_of_its_oxygens_on_Hf": 0.74}}, "Si_O_Si_bridges": 44, "oxygens_on_one_Si": 8, "O_O_bonds": 0}, "structure_from_the_learned_potentials": {"cell_angstrom": [10.5, 10.5, 28.0], "elements": "O Si O O O O Si O O O Si O O O Si O O Si O Si O Si O O O Si O Si Si O Si Si O O O O Si O O O O O Si O O O O O Si Si Si Si O O O O O O O O Si O O Si Si Si O O Si O Si O O Hf O Hf Hf Hf Hf O Hf O Hf Hf O O Hf O Hf O Hf O Hf O O Hf O O O Hf O Hf O O O O O O O O O O Hf O O O O O O O O O O O Hf Hf Hf O Hf O O Hf O O O O Hf O Hf O Hf O O O Gd O Gd O O O O Gd Gd O", "tags": "0101000010011010010001010111010000100011110111101101010110111110100100111122112212211212121122221111122122211221212221111222122111121211122221211111111111", "positions_angstrom": [[2.121, 7.28, 5.259], [7.003, 9.17, 9.768], [10.264, 1.556, 7.994], [3.68, 10.032, 16.84], [2.691, 8.242, 7.749], [8.355, 8.876, 6.814], [4.831, 10.38, 6.143], [0.05, 10.174, 6.034], [8.787, 0.352, 11.599], [6.27, 8.581, 8.382], [0.687, 0.964, 6.771], [2.597, 8.98, 11.657], [1.383, 2.334, 9.88], [10.127, 7.461, 5.63], [2.7, 7.561, 10.966], [0.096, 8.623, 8.046], [5.405, 4.219, 6.409], [4.88, 5.735, 10.186], [1.073, 3.748, 7.599], [0.381, 2.865, 8.754], [3.674, 9.359, 5.565], [9.021, 3.625, 10.882], [3.021, 3.514, 5.736], [8.61, 8.844, 10.014], [0.8, 4.905, 5.276], [3.106, 4.936, 12.458], [6.344, 1.068, 12.312], [6.682, 0.58, 13.848], [0.868, 6.426, 5.843], [3.88, 4.703, 11.012], [1.425, 3.586, 6.024], [3.498, 0.993, 8.366], [4.831, 1.484, 5.669], [4.603, 10.494, 7.736], [6.858, 0.308, 9.801], [6.742, 6.724, 6.652], [9.913, 8.779, 6.584], [4.023, 2.496, 7.968], [3.146, 0.592, 9.917], [10.053, 2.829, 11.818], [10.249, 8.649, 12.258], [7.389, 7.044, 12.954], [6.857, 8.356, 6.896], [1.686, 1.215, 12.126], [4.103, 7.161, 10.279], [9.734, 3.782, 9.44], [6.234, 5.736, 11.042], [1.055, 6.288, 7.462], [0.859, 2.568, 12.692], [7.265, 5.554, 12.27], [1.317, 7.613, 8.352], [9.681, 9.572, 11.059], [0.813, 2.128, 5.621], [2.376, 6.46, 12.203], [2.126, 0.716, 7.513], [5.014, 8.347, 13.484], [1.865, 3.843, 12.607], [6.137, 9.443, 5.9], [7.717, 2.666, 10.727], [1.484, 7.318, 9.912], [6.441, 8.36, 12.764], [8.642, 5.045, 11.549], [0.338, 2.452, 14.203], [5.452, 5.758, 7.023], [7.441, 1.118, 11.087], [3.242, 7.932, 6.231], [4.287, 6.706, 6.416], [6.293, 8.702, 11.172], [4.372, 2.923, 6.425], [5.309, 5.519, 8.629], [1.631, 0.853, 10.507], [6.862, 4.528, 13.425], [2.807, 2.51, 17.28], [9.462, 4.076, 18.168], [2.551, 3.471, 20.72], [4.302, 4.885, 21.205], [5.99, 5.954, 18.428], [9.602, 0.19, 18.338], [4.301, 10.132, 21.219], [6.056, 5.997, 20.925], [6.106, 9.116, 18.539], [9.55, 3.468, 20.724], [0.801, 4.883, 21.205], [2.588, 8.954, 18.492], [2.46, 7.908, 16.773], [2.551, 0.745, 20.923], [1.091, 7.772, 13.607], [4.3, 8.759, 22.691], [0.96, 6.644, 16.582], [7.797, 3.51, 22.678], [4.002, 1.356, 16.108], [5.306, 2.85, 16.032], [9.552, 2.217, 22.307], [2.551, 8.719, 20.735], [4.298, 3.513, 22.676], [0.802, 10.131, 21.219], [1.334, 5.998, 14.649], [4.742, 7.575, 18.174], [9.326, 8.788, 17.654], [9.407, 2.264, 15.712], [7.766, 10.264, 19.113], [7.803, 4.883, 21.209], [0.801, 6.317, 22.736], [8.106, 3.772, 16.227], [4.302, 1.074, 22.736], [6.048, 3.473, 20.721], [6.049, 8.72, 20.736], [9.225, 2.111, 17.955], [7.786, 4.903, 19.036], [0.802, 1.073, 22.737], [0.804, 3.512, 22.676], [7.33, 7.453, 18.834], [2.552, 7.464, 22.315], [4.37, 4.835, 19.055], [7.807, 6.317, 22.739], [9.551, 0.74, 20.928], [6.054, 0.746, 20.925], [7.79, 1.441, 14.601], [5.963, 5.829, 16.439], [4.317, 9.947, 19.188], [0.956, 7.47, 18.707], [9.553, 5.995, 20.921], [9.55, 8.717, 20.734], [4.301, 6.318, 22.735], [6.419, 4.249, 15.354], [7.8, 10.131, 21.221], [6.052, 2.221, 22.306], [2.495, 8.905, 14.334], [2.613, 4.006, 18.51], [5.241, 0.391, 14.558], [9.642, 6.036, 17.406], [2.552, 2.222, 22.305], [0.965, 10.203, 18.995], [2.55, 5.997, 20.92], [3.857, 4.805, 13.848], [2.384, 5.209, 16.966], [9.447, 7.321, 18.935], [7.802, 1.072, 22.741], [9.553, 7.463, 22.315], [0.802, 8.758, 22.691], [6.053, 7.466, 22.316], [0.73, 4.527, 19.105], [7.797, 8.757, 22.692], [2.904, 1.661, 14.559], [4.422, 8.235, 15.776], [9.666, 0.336, 16.267], [3.459, 10.356, 13.162], [0.456, 10.287, 10.268], [7.314, 9.526, 13.622], [0.193, 3.652, 16.484], [6.483, 9.074, 16.555], [2.082, 3.855, 15.183], [8.561, 9.067, 15.618], [10.359, 7.948, 15.173]]}, "structure_after_r2SCAN": {"cell_angstrom": [10.5, 10.5, 28.0], "elements": "O Si O O O O Si O O O Si O O O Si O O Si O Si O Si O O O Si O Si Si O Si Si O O O O Si O O O O O Si O O O O O Si Si Si Si O O O O O O O O Si O O Si Si Si O O Si O Si O O Hf O Hf Hf Hf Hf O Hf O Hf Hf O O Hf O Hf O Hf O Hf O O Hf O O O Hf O Hf O O O O O O O O O O Hf O O O O O O O O O O O Hf Hf Hf O Hf O O Hf O O O O Hf O Hf O Hf O O O Gd O Gd O O O O Gd Gd O", "tags": "0101000010011010010001010111010000100011110111101101010110111110100100111122112212211212121122221111122122211221212221111222122111121211122221211111111111", "positions_angstrom": [[2.121, 7.28, 5.259], [7.0, 9.196, 9.755], [10.264, 1.556, 7.994], [3.674, 10.174, 16.729], [2.691, 8.242, 7.749], [8.355, 8.876, 6.814], [4.831, 10.38, 6.143], [0.05, 10.174, 6.034], [8.817, 0.403, 11.556], [6.27, 8.581, 8.382], [0.687, 0.964, 6.771], [2.577, 8.994, 11.618], [1.401, 2.337, 9.86], [10.127, 7.461, 5.63], [2.703, 7.566, 10.948], [0.096, 8.623, 8.046], [5.405, 4.219, 6.409], [4.901, 5.761, 10.176], [1.073, 3.748, 7.599], [0.381, 2.865, 8.754], [3.674, 9.359, 5.565], [9.052, 3.662, 10.855], [3.021, 3.514, 5.736], [8.609, 8.879, 9.986], [0.8, 4.905, 5.276], [3.158, 4.972, 12.451], [6.409, 1.17, 12.313], [6.712, 0.587, 13.82], [0.868, 6.426, 5.843], [3.941, 4.72, 11.023], [1.425, 3.586, 6.024], [3.498, 0.993, 8.366], [4.831, 1.484, 5.669], [4.603, 10.494, 7.736], [6.85, 0.337, 9.794], [6.742, 6.724, 6.652], [9.913, 8.779, 6.584], [4.023, 2.496, 7.968], [3.157, 0.603, 9.92], [10.092, 2.875, 11.785], [10.243, 8.692, 12.236], [7.409, 7.052, 12.908], [6.857, 8.356, 6.896], [1.662, 1.244, 12.121], [4.1, 7.172, 10.249], [9.764, 3.822, 9.416], [6.288, 5.803, 10.962], [1.055, 6.288, 7.462], [0.882, 2.623, 12.687], [7.289, 5.579, 12.204], [1.317, 7.613, 8.352], [9.685, 9.602, 11.028], [0.813, 2.128, 5.621], [2.405, 6.472, 12.184], [2.126, 0.716, 7.513], [5.025, 8.329, 13.429], [1.924, 3.873, 12.594], [6.137, 9.443, 5.9], [7.754, 2.704, 10.663], [1.482, 7.301, 9.904], [6.452, 8.359, 12.718], [8.682, 5.083, 11.514], [0.323, 2.57, 14.186], [5.452, 5.758, 7.023], [7.465, 1.167, 11.058], [3.242, 7.932, 6.231], [4.287, 6.706, 6.416], [6.28, 8.715, 11.135], [4.372, 2.923, 6.425], [5.309, 5.519, 8.629], [1.634, 0.86, 10.506], [6.822, 4.518, 13.294], [2.922, 2.71, 17.187], [9.566, 4.307, 18.18], [2.654, 3.77, 20.583], [4.404, 5.185, 21.069], [6.081, 6.212, 18.331], [9.709, 0.473, 18.263], [4.404, 10.432, 21.082], [6.158, 6.297, 20.789], [6.217, 9.384, 18.444], [9.653, 3.767, 20.587], [0.904, 5.182, 21.069], [2.703, 9.186, 18.372], [2.594, 8.009, 16.737], [2.654, 1.045, 20.786], [1.115, 7.841, 13.573], [4.403, 9.058, 22.554], [1.042, 6.832, 16.547], [7.9, 3.809, 22.542], [4.047, 1.481, 16.026], [5.388, 2.931, 15.916], [9.655, 2.516, 22.171], [2.653, 9.019, 20.599], [4.401, 3.813, 22.54], [0.905, 10.43, 21.082], [1.332, 6.106, 14.607], [4.85, 7.837, 18.152], [9.406, 9.094, 17.567], [9.379, 2.5, 15.692], [7.854, 10.537, 19.006], [7.906, 5.182, 21.072], [0.904, 6.617, 22.6], [8.026, 3.975, 15.962], [4.405, 1.374, 22.599], [6.151, 3.772, 20.585], [6.152, 9.02, 20.599], [9.151, 2.38, 17.881], [7.854, 5.154, 18.929], [0.905, 1.372, 22.601], [0.907, 3.811, 22.54], [7.428, 7.706, 18.72], [2.654, 7.764, 22.178], [4.461, 5.102, 18.936], [7.91, 6.616, 22.603], [9.654, 1.039, 20.791], [6.156, 1.045, 20.789], [7.895, 1.263, 14.658], [5.906, 6.05, 16.341], [4.429, 10.25, 19.049], [1.016, 7.748, 18.596], [9.656, 6.295, 20.785], [9.652, 9.016, 20.598], [4.404, 6.618, 22.598], [6.298, 4.448, 15.213], [7.903, 10.43, 21.084], [6.155, 2.52, 22.17], [2.522, 8.953, 14.282], [2.74, 4.206, 18.428], [5.263, 0.43, 14.516], [9.73, 6.246, 17.388], [2.655, 2.521, 22.168], [1.072, 10.48, 18.891], [2.653, 6.297, 20.784], [3.929, 4.88, 13.84], [2.428, 5.364, 16.892], [9.514, 7.624, 18.824], [7.905, 1.371, 22.604], [9.656, 7.763, 22.178], [0.904, 9.058, 22.554], [6.156, 7.766, 22.18], [0.861, 4.75, 19.005], [7.9, 9.057, 22.556], [2.94, 1.762, 14.491], [4.565, 8.296, 15.735], [9.905, 0.646, 16.261], [3.484, 10.414, 13.122], [0.468, 10.295, 10.232], [7.306, 9.543, 13.521], [0.164, 3.857, 16.45], [6.586, 9.305, 16.486], [2.087, 3.948, 15.172], [8.709, 9.448, 15.498], [10.462, 8.134, 15.158]]}, "run_times": ["melt and quench of 2 cells with the learned potential PET-MAD, 64 runs (154 atoms): 1,945 to 4,539 s each on 4 vCPUs (AMD EPYC, Intel Xeon).", "r²SCAN relaxation in VASP, 128 runs (154 atoms): 628 to 22,147 s each on 16 vCPUs (AMD EPYC, Intel Xeon).", "HSE06 single point in VASP, 4 runs (154 atoms): 990 to 1,889 s each on 16 vCPUs (AMD EPYC)."]}